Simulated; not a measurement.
{"formula": "CaGeP2", "space_group": "I-42d", "property": "refractive index and optical absorption", "method": {"name": "r²SCAN by independent particles, moved to HSE06's gap, without excitons, local fields, phonons or spin–orbit coupling", "program": "dft", "known_error": "In our tests on 54 crystals with direct gaps over 1.2 eV, it missed the refractive index measured below the gap by 3% on average, while Abbe numbers were about a quarter too high, and absorption near the edge was often only half the measured."}, "notes": ["The onsets share the error of HSE06's gap. In our tests on 150 semiconductors to which it gave 1 to 4 eV, HSE06 missed the measured gap by 0.3 eV on average, and was up to about 1 eV too narrow in ionic ones.", "Coordinates of k are in the reciprocal axes of the conventional cell."], "values": {"refractive_index_at_long_wavelengths": 2.98, "electronic_permittivity": 8.88, "refractive_index_at_589_nm": 3.38, "refractive_index_at_589_nm_by_polarisation": {"across c": 3.43, "along c": 3.25}, "birefringence_at_long_wavelengths": 0.198, "birefringence_at_589_nm": 0.179, "abbe_number": null, "onset_of_direct_absorption_at_1_per_μm_eV": 2.5, "onset_above_band_gap_eV": 0.99, "onset_of_direct_absorption_at_10_per_μm_eV": 2.8, "direct_absorption_at_589_nm_per_μm": 0, "efficiency_of_an_ideal_solar_cell_0.5_μm_thick_by_direct_absorption_percent": 7.5}, "structure": {"cell": {"a": 6.675, "c": 8.28}, "sites": [["Ca", "4a", 0, 0, 0], ["Ge", "4b", 0, 0, 0.5], ["P", "8d", 0.318, 0.25, 0.125]], "relaxed_in": "r²SCAN", "starting_structure": "a calculated one from the Alexandria database"}, "ground_state": {"method": "r²SCAN", "program": "dft", "energy_above_hull_meV_per_atom": 88, "magnetic_order": "none"}, "notes_on_the_results": {"notes": ["Every transition is moved up by 0.42 eV, which makes the least direct gap 2.33 eV, as in HSE06. The band gap in HSE06 is 1.51 eV, and without phonons nothing is absorbed between the two.", "The transition across r²SCAN's least direct gap, at a point near k = (0.78, 0, 0), is weak: its Kane energy 2|p|²/m is 0.11 eV, as a mean over polarisations (0.17 across c and 0.00 along c). The first transition at that point whose mean Kane energy is 1 eV or more lies 1.30 eV higher.", "Some polarisation reaches 1 per μm at 2.37 eV, and at 2.54 eV all of them do, a spread of 0.17 eV. By axis, it is first reached at 2.37 eV across c and 2.54 eV along c.", "Up to 9 eV, the mean ε₂, smoothed by 0.1 eV, has a peak of 17 at 4.7 eV.", "The mean index rises by 0.4662 from 656 to 486 nm, for an Abbe number of 5.1, which doesn't count, since the crystal absorbs at or near those wavelengths.", "Sunlight (AM1.5G) offers 28.7 mA/cm² above the band gap of 1.51 eV, of which a film 500 nm thick on a mirror, with no reflection at its front, absorbs 7.0 by direct transitions. With only the radiative loss of a perfect absorber with that gap, a film's efficiency would be 7.5%. With so indirect a gap a real film also absorbs with a phonon's help, as silicon does, and could be far more efficient.", "The remaining notes are on the crystal's structure and ground state.", "At its size, the gap in r²SCAN is typically 20 to 40% too narrow, by our tests, and can be under half the real one."]}, "run_times": {"this_property": ["HSE06 single point with band energies (8 atoms, 5×5×5 k-mesh, bands at 5 k-points): 19 s on 16 vCPUs (AMD EPYC).", "r²SCAN single point with independent-particle optics (8 atoms, 5×5×5 k-mesh, 79 bands, k·p interpolation between the k-points): 27 s on 4 vCPUs (AMD EPYC).", "r²SCAN single point with independent-particle optics (8 atoms, 5×5×5 k-mesh, 1 k-point for the optics, 25 empty bands): 10 s on 4 vCPUs (AMD EPYC).", "Together these used 7.5 vCPU-minutes."]}}